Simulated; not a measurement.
{"formula": "Cs3InBi2", "space_group": "Ibam", "property": "refractive index and optical absorption", "method": {"name": "r²SCAN with spin–orbit coupling, by independent particles, with the shift that would give HSE06's gap without the coupling, and without excitons, local fields or phonons", "program": "dft", "known_error": "In our tests it missed 15 measured gaps of compounds of Tl, Pb or Bi by 0.4 eV on average, mostly too low, and eight refractive indices were 4% too high."}, "notes": ["Each transition is smeared by 0.1 eV, which limits how well an onset is placed.", "The remaining notes are on the crystal's structure and ground state.", "The ground state's two gaps alone don't show whether spin–orbit coupling has inverted the bands.", "Without spin–orbit coupling, the gap in r²SCAN+rVV10 of a compound of Pb, Bi or Po can be far wider than the real one, as it is in PbTe and Bi₂Te₃.", "With spin–orbit coupling a gap in r²SCAN+rVV10 is usually too narrow, unless the bands are inverted, so it needn't be nearer the real one than the gap without."], "structure": {"cell": {"a": 9.006, "b": 16.504, "c": 7.787}, "sites": [["Cs", "4a", 0, 0, 0.25], ["Cs", "8j", 0.2205, 0.3311, 0], ["In", "4b", 0.5, 0, 0.25], ["Bi", "8j", 0.1806, 0.5977, 0]], "relaxed_in": "r²SCAN+rVV10", "starting_structure": "a calculated one from the Alexandria database"}, "values": {"refractive_index_at_long_wavelengths": 3.22, "electronic_permittivity": 10.4, "refractive_index_at_589_nm": 3.05, "refractive_index_at_589_nm_by_polarisation": {"along a": 3.21, "along b": 2.75, "along c": 3.17}, "birefringence_at_long_wavelengths": 0.354, "birefringence_at_589_nm": 0.461, "abbe_number": null, "onset_of_direct_absorption_at_1_per_μm_eV": 0.51, "onset_above_band_gap_eV": 0.06, "onset_of_direct_absorption_at_10_per_μm_eV": 1.29, "direct_absorption_at_589_nm_per_μm": 22, "efficiency_of_an_ideal_solar_cell_0.5_μm_thick_by_direct_absorption_percent": 11.7}, "ground_state": {"method": "r²SCAN+rVV10", "program": "dft", "energy_above_hull_meV_per_atom": 16, "magnetic_order": "none"}, "notes_on_the_results": {"notes": ["Every transition is moved up by 0.18 eV, which without the coupling would make the least direct gap 0.75 eV, as in HSE06. The coupling narrows r²SCAN's least direct gap by 0.24 eV, to 0.33 eV, which the shift makes 0.51 eV. It narrows r²SCAN's band gap by 0.28 eV, and the same change turns the 0.73 eV in HSE06 into 0.45 eV.", "All polarisations reach 1 per μm together, at 0.51 eV.", "Up to 8 eV, the mean ε₂, smoothed by 0.1 eV, has peaks of 6.3 at 1.5 eV and 11 at 2.9 eV.", "Light of 589 nm lies above the direct gap, so the index there is the real part of a complex one, which we haven't tested and which can change fast with the wavelength. The mean index doesn't rise from 656 nm to 486, where it is 3.32 and 3.25, so it has no Abbe number.", "Sunlight (AM1.5G) offers 66.8 mA/cm² above the band gap of 0.45 eV, of which a film 500 nm thick on a mirror, with no reflection at its front, absorbs 64.4 by direct transitions. With only the radiative loss of a perfect absorber with that gap, a film's efficiency would be 11.7%.", "Without the coupling, by the same functional and shift, absorption would reach 1 per μm at 1.01 eV, which is 0.28 eV above its band gap of 0.73 eV; the spread between polarisations would be 0.14 eV; at 589 nm the absorption would be 9.1 per μm and the index 3.14; a film's efficiency would be 20.5%.", "HSE06's own gap with the coupling is 0.31 eV, where this spectrum takes 0.45."]}, "run_times": {"this_property": ["r²SCAN single point, 2 runs (12 atoms): 9 s (16 k-points) and 16 s (75 k-points) on 4 vCPUs (Intel Xeon).", "r²SCAN single point with band energies (12 atoms, 48 k-points, bands at 62 k-points): 19 s on 16 vCPUs (Intel Xeon).", "r²SCAN single point with band energies (12 atoms, 48 k-points, bands at 11 k-points): 17 s on 4 vCPUs (Intel Xeon).", "HSE06 single point with band energies (12 atoms, 32 k-points, bands at 5 k-points): 30 s on 32 vCPUs (Intel Xeon).", "r²SCAN+SOC single point with band energies (12 atoms, 32 k-points, with a search for the band edges over many further k-points): 46 s on 16 vCPUs (Intel Xeon).", "r²SCAN+SOC ground state and band symmetries (12 atoms, 4×4×4 k-mesh): 2.9 min on 16 vCPUs (Intel Xeon).", "r²SCAN+SOC single point with independent-particle optics (12 atoms, 75 k-points, 600-point k-mesh for the optics, 328 bands): 12 min on 16 vCPUs (Intel Xeon).", "r²SCAN single point with independent-particle optics (12 atoms, 75 k-points, 600-point k-mesh for the optics, 164 bands): 2.0 min on 16 vCPUs (Intel Xeon).", "r²SCAN single point with independent-particle optics (12 atoms, 72 k-points, 36-point k-mesh for the optics, 164 bands, k·p interpolation between the k-points): 1.9 min on 4 vCPUs (Intel Xeon).", "Together these used 5.2 vCPU-hours."]}}